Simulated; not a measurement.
{"formula": "MgPd3In3", "space_group": "R-3m", "property": "relaxed structure and formation energy", "method": {"name": "r²SCAN", "program": "dft", "known_error": "On alloys and other crystals with few anions or none in our tests, it missed measured formation enthalpies by 0.05 eV per atom and volumes by 1.5% on average. Its competing phases and elements may have used any of our builds. Put on one zero, their energies agreed within 0.13 meV per atom in nine of ten, but about one magnetic run in fifty ended in another state."}, "notes": ["A learned potential took the relaxation's first steps, and DFT finished it. No distortion of lower symmetry was looked for, except any that an order of spins or orbitals brings, so the crystal may be unstable against one.", "The hull is built from a list of measured and predicted phases of these elements, in the same method. Most of those were relaxed by a learned potential and then loosely by DFT, which in a few left the potential's cell as it was.", "In our tests the cohesive energies of 22 transition metals missed by 0.4 eV per atom on average, and a compound carries its elements' errors in proportion.", "The states at the Fermi level are averaged over about 0.1 eV.", "The formation energy is relative to hcp Mg, fcc Pd (ferromagnetic in r²SCAN, unlike the real metal; the moments lower that metal by about 10 meV per Pd atom) and tetragonal In.", "Our list of phases has no other structure of this formula, so none was compared."], "structure": {"cell": {"a": 9.116, "c": 5.548}, "sites": [["Mg", "3a", 0, 0, 0], ["Pd", "9d", 0.5, 0, 0.5], ["In", "9e", 0.5, 0, 0]], "relaxed_in": "r²SCAN", "before_relaxation": {"source": "a calculated one from the Alexandria database", "space_group": "R-3m", "cell": {"a": 9.192, "c": 5.608}, "sites": [["Mg", "3a", 0, 0, 0], ["Pd", "9d", 0.5, 0, 0.5], ["In", "9e", 0.5, 0, 0]]}}, "values": {"formation_energy_eV_per_atom": -0.555, "energy_above_hull_meV_per_atom": 69, "cohesive_energy_eV_per_atom": 3.59, "band_gap_eV": 0.0, "states_at_fermi_level_per_eV_per_atom": 0.39, "unenhanced_sommerfeld_coefficient_mJ_per_K2_per_mol_of_atoms": 0.92, "density_g_per_cm3": 8.58, "volume_Å3_per_atom": 19.01, "magnetic_order": "none", "dimensions_of_bonding": 3, "is_polar": false, "nearest_neighbours_Å": {"Pd–In": 2.77, "Mg–Pd": 2.79}, "neighbours": {"Mg": "6 Pd at 2.79 Å and 6 In at 3.22 Å", "Pd": "6 In (2 at 2.77 and 4 at 2.79 Å), 2 Mg at 2.79 Å and 4 Pd at 3.22 Å [distorted cuboctahedron]", "In": "6 Pd (2 at 2.77 and 4 at 2.79 Å), 4 In at 3.22 Å and 2 Mg at 3.22 Å"}, "lowest_mixture_of_other_formulas": [{"formula": "MgPd6In8", "space_group": "R-3", "share_of_atoms": 0.536, "formation_energy_eV_per_atom": -0.586, "structure_is_from": "Alexandria"}, {"formula": "MgPd2In", "space_group": "Fm-3m", "share_of_atoms": 0.286, "formation_energy_eV_per_atom": -0.702, "structure_is_from": "the Materials Project"}, {"formula": "MgPd2In2", "space_group": "P-3m1", "share_of_atoms": 0.179, "formation_energy_eV_per_atom": -0.617, "structure_is_from": "Alexandria"}], "energy_above_that_mixture_meV_per_atom": 69}, "notes_on_the_results": {"notes": ["No lower state came from starting with parallel or opposed spins."]}, "run_times": {"relaxation_and_ground_state": ["The learned potential PET-MAD, first guess at the structure, which DFT may not use (7 atoms): 25 s on 4 vCPUs (Intel Xeon).", "r²SCAN single point, 8 runs: from 8 s (7 atoms, 7×7×7 k-mesh, light settings) to 18 s (14 atoms, 128 k-points, spin-polarised, light settings) on 4 vCPUs (AMD EPYC), summing to 95 s.", "r²SCAN single point, 4 runs (spin-polarised, light settings): from 10 s (7 atoms, 7×7×7 k-mesh) to 16 s (14 atoms, 128 k-points) on 16 vCPUs (AMD EPYC), summing to 52 s.", "r²SCAN relaxation (7 atoms, 7×7×7 k-mesh, 5 steps): 14 s on 4 vCPUs (AMD EPYC).", "r²SCAN relaxation (7 atoms, 9×9×9 k-mesh, 4 steps): 10 s on 16 vCPUs (AMD EPYC).", "r²SCAN single point with band energies (7 atoms, 7×7×7 k-mesh, bands at 189 k-points): 22 s on 4 vCPUs (AMD EPYC).", "Together these used 27 vCPU-minutes."]}}